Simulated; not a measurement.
{"material": "amorphous Zr₅₅Hf₃₃Al₁₂ oxynitride with 36% N", "family": "amorphous high-κ oxides", "design": {"base": "Zr", "second": "Hf", "second_percent": 33, "third": "Al", "third_percent": 12, "fourth": null, "fourth_percent": 0, "nitrogen": 36}, "nominal_atomic_percent": {"Al": 4.54, "Hf": 12.48, "N": 22.38, "O": 39.79, "Zr": 20.8}, "method": "One cell of this glass, which learned potentials quenched from the melt and DFT then relaxed. One cell's values scatter about the glass's. Springs kept the hot anions from pairing. So fast a quench leaves more disorder than a real glass has, and the composition may really crystallise or unmix. VASP then calculated the cells in r²SCAN+rVV10 at one k-point, without spin. A cell counts as relaxed if no force is over 0.15 eV/Å. A learned potential proposes how the ions follow a strain or a field, and directions in which it slides are pinned. That can leave one cell's modulus a fifth too high. The moduli are Voigt's averages, an upper bound. Neighbours are counted within 1.32 times the cation's usual distance to its three nearest anions, and their means are over the cations. The mean bond length averages each kind of bond's median. The formation energy is from the elements' crystals and molecules, whose runs had their own cutoff and k-meshes, with no correction. The electrons' responses are plain r²SCAN's. The spectrum is of independent electrons on a finer mesh, with the empty bands raised by HSE06's shift. Tauc's line is fitted where α is 30,000 to 200,000 per cm, and no gap is given where it ends well below the cells' lowest transitions. The index is at 633 nm, from ε∞ in a finite field, with that spectrum's dispersion.", "check_against_measurements": {"summary": "Against measurements on dense films and bulk glasses of oxides and oxynitrides, this method's mean error, and its root-mean-square error in a change, were: density 1% low and 5% (45 cases); Young's modulus 18% low and 21% (29 cases); index 1% high and 3% (34 cases); dielectric constant κ 3% low and 37% (76 cases); Tauc gap 13% low and 23% (31 cases, and 1 with no value). Over amorphous materials of all sorts, they were 1% high and 2% for 50 bond lengths, and 1% high and 13% for 53 coordination numbers. No formation energy or thermal conductivity was compared.", "properties": {"density": {"bar": "met", "least_change_taken_as_resolved": "12%"}, "Young's modulus": {"bar": "missed, with an error in a change of 21% (23% among films), against a bar of 11% and 64% for predicting no change", "least_change_taken_as_resolved": "26%"}, "refractive index": {"bar": "missed, with an error in a change of 4.1% among films, against a bar of 3.5% and 19% for predicting no change", "least_change_taken_as_resolved": "7%"}, "dielectric constant κ": {"bar": "missed, with an error in a change of 37% (45% among films), against a bar of 15% and 90% for predicting no change", "least_change_taken_as_resolved": "57%"}, "Tauc gap": {"bar": "missed, with an error in a change of 23%, against a bar of 9% and 39% for predicting no change", "least_change_taken_as_resolved": "26%"}, "mean bond length": {"bar": "missed, with an error in a change of 2.7% among films, against a bar of 2% and 22% for predicting no change", "least_change_taken_as_resolved": "4%"}, "mean coordination number": {"bar": "missed, with an error in a change of 13% (15% among films), against a bar of 10% and 69% for predicting no change", "least_change_taken_as_resolved": "17%"}}}, "known_limit": "In the comparison with measurements, five of nine films with much La or Zr had a calculated κ of 1.6 to 1.8 times the measured one, though two of LaLuO₃ had a third too little. So a rise in κ that comes from adding either may not be real.", "atoms_in_the_cell": {"Al": 5, "Hf": 13, "N": 23, "O": 41, "Zr": 21}, "density_g_per_cm3": 6.754, "youngs_modulus_gpa": 137.158, "mean_coordination": 5.744, "mean_bond_length_angstrom": 2.105, "formation_energy_ev_per_atom": -2.835, "bulk_modulus_gpa": 114.904, "shear_modulus_gpa": 52.71, "failures": [], "structure_from_the_learned_potential": {"cubic_cell_side_angstrom": 10.95, "positions_angstrom": {"Al": [[9.767, 10.214, 6.22], [4.166, 5.622, 3.265], [6.156, 9.742, 9.589], [1.483, 5.105, 4.584], [1.353, 8.049, 6.261]], "Hf": [[8.716, 2.019, 5.777], [0.185, 1.304, 3.665], [8.838, 4.091, 9.227], [5.888, 2.984, 3.916], [6.619, 10.157, 3.897], [9.788, 7.95, 8.877], [1.66, 7.736, 2.366], [7.392, 8.113, 6.863], [3.014, 3.726, 1.159], [3.429, 0.667, 2.244], [2.903, 2.625, 4.752], [2.663, 3.472, 7.884], [10.851, 9.847, 0.893]], "N": [[2.167, 0.698, 4.101], [7.839, 8.813, 4.987], [0.517, 6.409, 5.435], [3.979, 2.587, 2.845], [7.557, 1.19, 7.356], [4.42, 0.029, 0.576], [9.242, 8.448, 10.901], [0.826, 3.802, 0.926], [7.149, 1.18, 4.258], [8.919, 6.8, 7.377], [0.654, 7.551, 8.096], [1.825, 2.121, 9.247], [2.654, 10.374, 9.324], [1.131, 3.388, 3.88], [1.845, 9.827, 1.61], [9.554, 3.929, 7.124], [3.421, 7.722, 9.56], [0.825, 7.491, 0.386], [10.316, 0.719, 7.224], [9.487, 2.697, 3.724], [5.693, 8.545, 10.902], [10.474, 0.879, 1.732], [6.341, 6.496, 6.136]], "O": [[4.268, 4.921, 7.965], [6.545, 4.95, 3.288], [5.1, 10.911, 8.765], [4.603, 10.438, 3.521], [4.647, 5.149, 1.661], [10.795, 6.162, 2.766], [4.59, 2.389, 8.28], [9.044, 4.591, 1.124], [3.17, 7.536, 6.616], [2.376, 4.481, 6.039], [10.817, 10.848, 9.963], [5.989, 8.665, 8.162], [6.274, 8.488, 2.757], [2.406, 5.788, 3.198], [9.722, 0.311, 4.752], [2.377, 1.716, 0.815], [8.632, 6.069, 4.536], [4.713, 6.955, 4.218], [3.494, 7.649, 1.561], [7.831, 6.793, 1.722], [7.616, 10.523, 10.126], [7.753, 10.451, 2.21], [4.413, 3.076, 10.779], [7.155, 4.514, 8.144], [2.094, 9.825, 6.739], [10.401, 8.6, 2.585], [10.741, 8.88, 5.716], [1.306, 4.854, 8.511], [2.27, 1.874, 6.662], [9.807, 5.87, 9.77], [4.777, 2.043, 5.468], [9.681, 2.34, 9.744], [4.377, 4.453, 4.636], [3.018, 5.287, 10.691], [6.165, 5.586, 10.528], [6.858, 2.753, 2.036], [7.194, 3.43, 5.511], [1.99, 8.463, 4.321], [4.796, 10.18, 6.194], [7.284, 3.368, 10.394], [8.903, 9.486, 7.759]], "Zr": [[6.772, 6.939, 3.91], [3.753, 9.151, 8.014], [7.389, 8.786, 1.004], [3.128, 10.01, 4.876], [3.277, 9.344, 0.163], [9.981, 7.557, 4.348], [1.725, 6.567, 9.728], [3.754, 1.195, 9.994], [10.573, 4.119, 2.534], [9.848, 6.673, 0.835], [4.579, 6.718, 0.095], [5.582, 1.011, 6.989], [4.359, 5.968, 6.169], [8.925, 0.559, 8.848], [7.943, 5.101, 6.304], [0.465, 2.036, 10.928], [7.028, 4.674, 1.262], [1.275, 0.507, 8.027], [5.618, 3.966, 9.328], [10.867, 5.619, 7.225], [8.311, 1.464, 2.516]]}}, "structure_relaxed_by_dft": {"cubic_cell_side_angstrom": 10.956, "positions_angstrom": {"Al": [[9.819, 10.23, 6.25], [4.201, 5.587, 3.283], [6.176, 9.742, 9.567], [1.493, 5.111, 4.586], [1.361, 8.05, 6.241]], "Hf": [[8.724, 2.009, 5.791], [0.173, 1.305, 3.667], [8.849, 4.107, 9.21], [5.884, 2.975, 3.929], [6.614, 10.15, 3.885], [9.801, 7.958, 8.881], [1.666, 7.71, 2.383], [7.407, 8.112, 6.857], [3.028, 3.74, 1.159], [3.41, 0.683, 2.248], [2.89, 2.626, 4.779], [2.664, 3.482, 7.9], [10.836, 9.858, 0.91]], "N": [[2.162, 0.715, 4.098], [7.849, 8.774, 4.948], [0.516, 6.419, 5.412], [3.967, 2.615, 2.848], [7.557, 1.211, 7.388], [4.417, 0.026, 0.589], [9.252, 8.445, 10.92], [0.814, 3.818, 0.941], [7.159, 1.171, 4.264], [8.942, 6.799, 7.368], [0.656, 7.541, 8.091], [1.824, 2.133, 9.257], [2.67, 10.389, 9.329], [1.106, 3.392, 3.914], [1.841, 9.839, 1.618], [9.567, 3.934, 7.12], [3.426, 7.731, 9.556], [0.828, 7.468, 0.394], [10.313, 0.749, 7.242], [9.49, 2.686, 3.727], [5.692, 8.555, 10.886], [10.469, 0.867, 1.73], [6.371, 6.497, 6.118]], "O": [[4.271, 4.924, 7.967], [6.503, 4.944, 3.304], [5.111, 10.917, 8.782], [4.597, 10.469, 3.519], [4.666, 5.168, 1.654], [10.839, 6.199, 2.762], [4.586, 2.389, 8.286], [9.038, 4.599, 1.171], [3.167, 7.54, 6.615], [2.344, 4.47, 6.056], [10.83, 10.845, 9.969], [5.987, 8.675, 8.143], [6.246, 8.502, 2.736], [2.438, 5.771, 3.201], [9.742, 0.307, 4.777], [2.388, 1.745, 0.805], [8.648, 6.054, 4.5], [4.722, 6.949, 4.218], [3.488, 7.659, 1.554], [7.799, 6.793, 1.721], [7.636, 10.504, 10.122], [7.748, 10.463, 2.202], [4.438, 3.081, 10.785], [7.174, 4.544, 8.139], [2.093, 9.826, 6.745], [10.402, 8.62, 2.594], [10.755, 8.884, 5.725], [1.295, 4.852, 8.53], [2.285, 1.859, 6.688], [9.78, 5.877, 9.784], [4.766, 2.027, 5.465], [9.688, 2.355, 9.755], [4.374, 4.443, 4.677], [3.035, 5.286, 10.687], [6.166, 5.582, 10.529], [6.841, 2.754, 2.046], [7.192, 3.412, 5.527], [1.995, 8.474, 4.321], [4.806, 10.177, 6.191], [7.305, 3.378, 10.394], [8.93, 9.491, 7.752]], "Zr": [[6.778, 6.941, 3.888], [3.75, 9.136, 8.011], [7.38, 8.801, 0.993], [3.127, 10.034, 4.882], [3.273, 9.351, 0.18], [9.968, 7.585, 4.344], [1.735, 6.56, 9.737], [3.764, 1.201, 10.011], [10.57, 4.144, 2.566], [9.855, 6.667, 0.838], [4.594, 6.73, 0.092], [5.578, 1.01, 6.999], [4.386, 5.976, 6.179], [8.935, 0.576, 8.867], [7.96, 5.09, 6.281], [0.464, 2.055, 10.944], [7.01, 4.673, 1.263], [1.278, 0.51, 8.056], [5.644, 3.957, 9.312], [10.891, 5.623, 7.208], [8.296, 1.465, 2.513]]}}, "run_times": ["melt and quench on the learned potential PET-MAD-S 1.6 (with VASP's single points, to correct its pressure), 6 runs (98 to 103 atoms): 8,035 to 10,134 s each on 4 vCPUs (AMD EPYC).", "r²SCAN+rVV10 relaxation in VASP, 6 runs (98 to 103 atoms): 451 to 1,927 s each on 16 vCPUs (AMD EPYC, Intel Xeon).", "r²SCAN response to a field in VASP, 4 runs (98 to 103 atoms): 1,530 to 1,889 s each on 16 vCPUs (AMD EPYC, Intel Xeon).", "r²SCAN+rVV10 force constants in VASP, 4 runs (98 to 103 atoms): 444 to 1,410 s each on 16 vCPUs (AMD EPYC, Intel Xeon).", "r²SCAN+rVV10 elastic constants in VASP, 6 runs (98 to 103 atoms): 758 to 2,167 s each on 16 vCPUs (AMD EPYC, Intel Xeon).", "HSE06 levels in VASP, 4 runs (98 to 103 atoms): 196 to 310 s each on 16 vCPUs (AMD EPYC, Intel Xeon).", "r²SCAN optical spectrum in VASP, 4 runs (98 to 103 atoms): 464 to 785 s each on 16 vCPUs (AMD EPYC, Intel Xeon)."]}